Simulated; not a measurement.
{"formula": "Sc2FeIr5B2", "space_group": "P4/mbm", "property": "optical response and colour of a metal", "method": {"name": "r²SCAN", "program": "dft", "known_error": "In our tests on 21 metals, its reflectance near 633 nm missed the measured one by 4 percentage points in the median, but by 19 to 28 in copper, TiN and AuAl₂, and in an earlier test by 38 in VN."}, "notes": ["The spectrum is that of independent particles, without local fields or spin–orbit coupling. The free electrons' damping isn't calculated, but taken as 0.1 eV. The transitions between bands are smeared by 0.1 eV, and their lifetimes, which would smooth peaks and dips, are left out.", "A reflectance is a flat surface's at normal incidence, and the colour is that of its mirror reflection in daylight. They and ε are means over polarisations. The film is free-standing and has that mean ε, and the sunlight is AM1.5G. The sphere is far smaller than the wavelength, and a value for a range is a mean over photon energy.", "These are the figures of the magnetic order that is given, and can change much with that order. The plasma energy and colour can be far off if the moments are false.", "The lowest plasmon is taken as the first energy at which ε₁ rises through zero with an ε₂ under 2, or under 5 if that zero is sharp. The strongest peak of energy loss can lie far higher. Over 8 eV ε₁ often grazes zero, so the plasmon can be many eV wide, and another zero could have counted. Its energy hasn't been tested against measurement.", "The remaining notes are on the crystal's structure and ground state.", "r²SCAN can give a metal moments that are too large, or that the real one lacks, and can choose the wrong order."], "values": {"unscreened_plasma_energy_of_free_electrons_eV": 2.32, "least_unscreened_plasma_energy_over_polarisations_eV": 1.95, "polarisation_of_plasmon_and_onset": "along c", "lowest_plasmon_eV": 21.88, "interband_onset_eV": null, "reflectance_percent": {"450 nm": 52, "550 nm": 54, "633 nm": 53, "650 nm": 53}, "permittivity_at_633_nm": {"ε1": 15, "ε2": 26}, "interband_ε2": {"0.5 eV": 27, "0.75 eV": 14, "1 eV": 19, "1.25 eV": 20, "1.5 eV": 26, "2 eV": 26, "3 eV": 20, "5 eV": 12}, "colour_CIELAB": {"L*": 78, "a*": -1, "b*": 2, "C*": 2}, "sunlight_absorbed_by_an_opaque_piece_percent": 48, "daylight_through_a_10_nm_film_percent": 16, "width_of_hyperbolic_range_eV": 0.0, "absorption_of_a_small_sphere_in_water_um2_per_um3": {"400 to 700 nm": 9.2, "700 to 1350 nm": 2.7}, "mean_interband_ε2_from_800_to_2500_nm": 19}, "structure": {"cell": {"a": 9.356, "c": 3.035}, "sites": [["Sc", "4g", 0.1765, 0.6765, 0], ["Fe", "2a", 0, 0, 0], ["Ir", "2c", 0, 0.5, 0.5], ["Ir", "8j", 0.0696, 0.2158, 0.5], ["B", "4g", 0.375, 0.875, 0]], "relaxed_in": "r²SCAN", "starting_structure": "a measured one from the Crystallography Open Database"}, "ground_state": {"method": "r²SCAN", "program": "dft", "energy_above_hull_meV_per_atom": 0, "magnetic_order": "ferromagnetic"}, "notes_on_the_results": {"notes": ["The free electrons' plasma energy is 2.32 eV (2.0 across c and 2.9 along c). The plasmon is given for light polarised along c, where the crystal conducts best. That polarisation's ε₁ first rises through zero at 0.62 eV, but with an ε₂ of 18 that is too damped to count as a plasmon. The lowest zero that is sharp, or has little loss, is the plasmon at 21.88 eV.", "Up to 8 eV, the mean ε₂ of the transitions between bands has a local peak of 27 at 2.1 eV. For light polarised along c, the ε₂ of the transitions between bands is already over 1 at 0.3 eV, the lowest energy that is looked at, so no onset is given. A clear window, in which it stays under 1 just above the plasmon, is looked for only where the plasmon lies under 5 eV.", "The absorption of a small sphere of it in water has no strong, clear peak between 0.5 and 5 eV, but rises to 43 μm² per μm³ by 5 eV. The sphere's plasmon needs ε₁ near −3.5 and a small ε₂.", "From 3.47 eV to 3.80 eV, ε₁ is negative for one polarisation and positive for another, and that is the widest of several such stretches. But to count as hyperbolic it has to be larger in size than ε₂ in both, and no such range is 0.05 eV wide. Within that stretch it comes nearest at 3.60 eV, where ε is 1.3 + 17i across c and −0.62 + 17i along c."]}, "run_times": {"this_property": ["r²SCAN single point with independent-particle optics (20 atoms, 320 k-points, 163 empty bands, spin-polarised): 91 min on 16 vCPUs (AMD EPYC)."]}}